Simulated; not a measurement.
{"formula": "SrCo3O6", "space_group": "C2/m", "property": "band gap", "method": {"name": "HSE06, without phonons or spin–orbit coupling", "program": "dft", "known_error": "In our tests on 44 magnetic insulators of 3d metals, HSE06 missed the measured gap, mostly an edge of absorption, by 0.7 eV on average, and was usually too wide."}, "notes": ["Whether the gap is direct is judged in the zone of the magnetic cell, which is twice as large as the crystal's primitive cell and folds its bands.", "Excitations within a partly filled d shell can absorb light far below this gap.", "The remaining notes are on the crystal's structure and ground state.", "r²SCAN+U can choose the wrong magnetic order, or give one to a crystal that really has none."], "structure": {"cell": {"a": 4.88, "b": 8.425, "c": 5.983, "beta": 104.58}, "sites": [["Sr", "2a", 0, 0, 0], ["Co", "2d", 0, 0.5, 0.5], ["Co", "4h", 0, 0.1675, 0.5], ["O", "4i", 0.2223, 0, 0.6682], ["O", "8j", 0.2179, 0.3355, 0.6702]], "relaxed_in": "r²SCAN+U (U = 2.3 eV on Co)", "starting_structure": "a calculated one, made by putting other elements into a structure from the Materials Project or the Crystallography Open Database and relaxing it with the learned potential PET-OMat"}, "values": {"band_gap_eV": 2.74, "gap_type": "indirect", "least_direct_gap_eV": 2.8, "sizes_of_the_largest_moments_within_atomic_spheres_μB": {"Co": 1.04}}, "ground_state": {"method": "r²SCAN+U", "program": "dft", "energy_above_hull_meV_per_atom": 0, "band_gap_eV": 1.65, "magnetic_order": "antiferromagnetic"}, "run_times": {"this_property": ["HSE06 single point with band energies (20 atoms, 40 k-points, bands at 6 k-points, spin-polarised): 92 s on 16 vCPUs (AMD EPYC)."]}}